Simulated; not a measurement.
{"formula": "Ca(NH2)2", "space_group": "P2_1/c", "property": "electronic permittivity and Born charges", "method": {"name": "HSE06 perturbation theory, with the ions held, on the structure from r²SCAN", "program": "dft", "known_error": "In our tests of HSE06 on 19 crystals without moments, the electronic permittivity was typically 2% from the measured one, and at worst 35% too low, but no tested crystal was molecular or hydrogen-bonded."}, "notes": ["The indices and the reflectance, at normal incidence, hold well below the gap and above the vibrations, and the polarisability is by Clausius and Mossotti's relation. A single permittivity is a mean over directions, and the single index and the reflectance follow from the mean electronic permittivity. The principal indices are listed lowest first, and the birefringence is their spread.", "Tensors have x along a and y in the plane of a and b, and a Born tensor is that of the atom at its site's listed position, with a row for each direction of the field. An element's sites are numbered in the structure's order.", "The structure's stability wasn't tested in HSE06.", "The remaining notes are on the crystal's structure and ground state.", "The gap in r²SCAN is typically 20 to 30% too narrow, by our tests."], "caution": "Some of these results are doubtful; see the notes after them.", "values": {"electronic_permittivity": 2.73, "refractive_index": 1.65, "principal_refractive_indices": [1.645, 1.646, 1.663], "birefringence": 0.018, "reflectance_below_the_gap": 0.06, "electronic_polarisability_Å3_per_formula_unit": 5.86, "electronic_permittivity_tensor": [[2.77, 0, -0.01], [0, 2.71, 0], [-0.01, 0, 2.71]], "born_charges_e": [{"site": "Ca", "mean": 2.14, "tensor": [[2.23, -0.02, -0.1], [-0.02, 2.07, 0.01], [-0.09, 0.01, 2.13]]}, {"site": "N1", "mean": -1.3, "tensor": [[-1.24, 0.3, -0.11], [0.27, -1.37, 0.41], [-0.12, 0.39, -1.3]]}, {"site": "N2", "mean": -1.34, "tensor": [[-1.29, 0.28, -0.1], [0.29, -1.4, 0.38], [-0.11, 0.38, -1.32]]}, {"site": "H1", "mean": 0.12, "tensor": [[0.06, 0, 0.19], [0.04, 0.25, -0.13], [0.23, -0.11, 0.05]]}, {"site": "H2", "mean": 0.11, "tensor": [[0.05, -0.19, -0.04], [-0.19, 0.08, -0.11], [-0.06, -0.12, 0.2]]}, {"site": "H3", "mean": 0.13, "tensor": [[-0.01, 0.11, 0.12], [0.13, 0.21, 0.01], [0.1, 0.03, 0.2]]}, {"site": "H4", "mean": 0.13, "tensor": [[0.21, -0.03, 0.03], [-0.02, 0.15, -0.18], [0.04, -0.17, 0.04]]}]}, "structure": {"cell": {"a": 6.344, "b": 7.196, "c": 6.263, "beta": 110.01}, "sites": [["Ca", "4e", 0.2501, 0.122, 0.0024], ["N", "4e", 0.0045, 0.643, 0.2778], ["N", "4e", 0.4729, 0.1144, 0.7512], ["H", "4e", 0.0396, 0.5922, 0.1415], ["H", "4e", 0.1266, 0.7407, 0.3429], ["H", "4e", 0.3909, 0.6838, 0.7603], ["H", "4e", 0.4279, 0.0275, 0.6139]], "relaxed_in": "r²SCAN", "starting_structure": "a calculated one from the Materials Project"}, "ground_state": {"method": "r²SCAN", "program": "dft", "energy_above_hull_meV_per_atom": 0, "magnetic_order": "none"}, "notes_on_the_results": {"notes": ["Those differ slightly, which adds to the error of any difference between the runs, and can by itself fail a check.", "The field's k-mesh was a little too coarse. So HSE06's response is corrected by two thirds of the change that r²SCAN shows from that mesh to a converged one, since HSE06's electronic permittivity changed by about that share in our tests. Uncorrected, the mean electronic permittivity is 2.71."]}, "run_times": {"this_property": ["HSE06 single point (28 atoms, 8 k-points): 9 s on 16 vCPUs (AMD EPYC).", "HSE06 DFPT permittivity and Born charges with their ground state (28 atoms, 8 k-points): 4.9 min on 16 vCPUs (AMD EPYC).", "r²SCAN DFPT permittivity and Born charges with their ground state (28 atoms, 8 k-points): 23 s on 16 vCPUs (AMD EPYC).", "r²SCAN DFPT permittivity and Born charges with their ground state (28 atoms, 40 k-points, further k-points of its own for the field's response): 18 s on 16 vCPUs (AMD EPYC).", "Together these used 92 vCPU-minutes."]}}